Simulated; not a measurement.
{"formula": "BaAg(CO3)2", "space_group": "C2/c", "property": "electronic permittivity and Born charges", "method": {"name": "HSE06 perturbation theory, with the ions held, on the structure from r²SCAN, in its magnetic order", "program": "dft", "known_error": "In our tests of HSE06 on 15 magnetic insulators, beside four in which it gave no value or didn't finish, the electronic permittivity was typically 6% from the measured one, and no crystal's mean error was much over 10%, except in two compounds of Eu, whose values were 20 and 51% too high, but no tested crystal had a moment on a 4d or 5d metal."}, "notes": ["The indices and the reflectance, at normal incidence, hold well below the gap and above the vibrations, and the polarisability is by Clausius and Mossotti's relation. A single permittivity is a mean over directions, and the single index and the reflectance follow from the mean electronic permittivity. The principal indices are listed lowest first, and the birefringence is their spread.", "Tensors have x along a and y in the plane of a and b, and a Born tensor is that of the atom at its site's listed position, with a row for each direction of the field. An element's sites are numbered in the structure's order.", "The structure's stability wasn't tested in HSE06.", "The remaining notes are on the crystal's structure and ground state.", "r²SCAN can choose the wrong magnetic order, or give one to a crystal that really has none."], "caution": "Some of these results are doubtful; see the notes after them.", "structure": {"cell": {"a": 8.801, "b": 9.306, "c": 6.507, "beta": 104}, "sites": [["Ag", "4e", 0, 0.1065, 0.25], ["Ba", "4e", 0, 0.6662, 0.25], ["C", "8f", 0.2224, 0.3682, 0.3239], ["O", "8f", 0.1383, 0.5775, -0.0655], ["O", "8f", 0.1383, 0.0863, 0.6731], ["O", "8f", 0.1776, 0.2566, 0.201]], "relaxed_in": "r²SCAN", "starting_structure": "a calculated one from the Alexandria database"}, "values": {"electronic_permittivity": 4.64, "refractive_index": 2.15, "principal_refractive_indices": [1.648, 2.237, 2.487], "birefringence": 0.84, "reflectance_below_the_gap": 0.134, "electronic_polarisability_Å3_per_formula_unit": 16.9, "electronic_permittivity_tensor": [[6.18, 0, 0.1], [0, 5.0, 0], [0.1, 0, 2.72]], "born_charges_e": [{"site": "Ag", "mean": 2.59, "tensor": [[3.31, 0, -0.1], [0, 2.9, 0], [0.16, 0, 1.57]]}, {"site": "Ba", "mean": 2.84, "tensor": [[3.17, 0, -0.43], [0, 2.77, 0], [-0.26, 0, 2.58]]}, {"site": "C", "mean": 2.54, "tensor": [[3.62, 1.82, 1.13], [0.99, 2.44, 1.87], [-0.57, 1.26, 1.57]]}, {"site": "O1", "mean": -1.49, "tensor": [[-1.56, 0.01, 0.18], [-0.44, -1.48, 0.41], [0.71, 0.29, -1.42]]}, {"site": "O2", "mean": -2.39, "tensor": [[-3.99, -1.52, -0.44], [-1.75, -2.17, 0.03], [0.02, -0.12, -1.01]]}, {"site": "O3", "mean": -1.38, "tensor": [[-1.31, -0.9, -0.61], [-0.24, -1.62, -0.86], [-0.1, -0.58, -1.21]]}]}, "ground_state": {"method": "r²SCAN", "program": "dft", "energy_above_hull_meV_per_atom": 34, "magnetic_order": "antiferromagnetic"}, "notes_on_the_results": {"notes": ["Where the gap without exact exchange is narrow or closed, as it is here, HSE06's electronic permittivity can be far off.", "The remaining notes are on the crystal's structure and ground state.", "The crystal's relaxation moved far from the starting structure.", "Without a U, the gap in r²SCAN of a compound with moments on an open d shell can be several times too narrow."]}, "run_times": {"this_property": ["HSE06 single point (40 atoms, 20 k-points, spin-polarised): 88 s on 16 vCPUs (AMD EPYC).", "HSE06 DFPT permittivity and Born charges with their ground state (40 atoms, 20 k-points, further k-points of its own for the field's response, spin-polarised): 13 min on 32 vCPUs (AMD EPYC).", "Together these used 7.5 vCPU-hours."]}}